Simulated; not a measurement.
{"material": "amorphous Al₄₀Si₃₀Mg₂₃P₇ oxide", "family": "silicate glasses and oxynitrides", "design": {"base": "Al", "second": "Si", "second_percent": 30, "third": "Mg", "third_percent": 23, "fourth": "P", "fourth_percent": 7, "nitrogen": 0}, "nominal_atomic_percent": {"Al": 15.36, "Mg": 8.83, "O": 61.61, "P": 2.69, "Si": 11.52}, "method": "One cell of this glass, which learned potentials quenched from the melt and DFT then relaxed. One cell's values scatter about the glass's. Springs kept the hot anions from pairing. So fast a quench leaves more disorder than a real glass has, and the composition may really crystallise or unmix. VASP then calculated the cells in r²SCAN+rVV10 at one k-point, without spin. A cell counts as relaxed if no force is over 0.15 eV/Å. A learned potential proposes how the ions follow a strain or a field, and directions in which it slides are pinned. That can leave one cell's modulus a fifth too high. The moduli are Voigt's averages, an upper bound. Neighbours are counted within 1.32 times the cation's usual distance to its three nearest anions, and their means are over the cations. The mean bond length averages each kind of bond's median. The formation energy is from the elements' crystals and molecules, whose runs had their own cutoff and k-meshes, with no correction. The electrons' responses are plain r²SCAN's. The spectrum is of independent electrons on a finer mesh, with the empty bands raised by HSE06's shift. Tauc's line is fitted where α is 30,000 to 200,000 per cm, and no gap is given where it ends well below the cells' lowest transitions. The index is at 633 nm, from ε∞ in a finite field, with that spectrum's dispersion.", "check_against_measurements": {"summary": "Against measurements on dense films and bulk glasses of oxides and oxynitrides, this method's mean error, and its root-mean-square error in a change, were: density 1% low and 5% (45 cases); Young's modulus 18% low and 21% (29 cases); index 1% high and 3% (34 cases); dielectric constant κ 3% low and 37% (76 cases); Tauc gap 13% low and 23% (31 cases, and 1 with no value). Over amorphous materials of all sorts, they were 1% high and 2% for 50 bond lengths, and 1% high and 13% for 53 coordination numbers. No formation energy or thermal conductivity was compared.", "properties": {"density": {"bar": "met", "least_change_taken_as_resolved": "12%"}, "Young's modulus": {"bar": "missed, with an error in a change of 21% (23% among films), against a bar of 11% and 64% for predicting no change", "least_change_taken_as_resolved": "26%"}, "refractive index": {"bar": "missed, with an error in a change of 4.1% among films, against a bar of 3.5% and 19% for predicting no change", "least_change_taken_as_resolved": "7%"}, "dielectric constant κ": {"bar": "missed, with an error in a change of 37% (45% among films), against a bar of 15% and 90% for predicting no change", "least_change_taken_as_resolved": "57%"}, "Tauc gap": {"bar": "missed, with an error in a change of 23%, against a bar of 9% and 39% for predicting no change", "least_change_taken_as_resolved": "26%"}, "mean bond length": {"bar": "missed, with an error in a change of 2.7% among films, against a bar of 2% and 22% for predicting no change", "least_change_taken_as_resolved": "4%"}, "mean coordination number": {"bar": "missed, with an error in a change of 13% (15% among films), against a bar of 10% and 69% for predicting no change", "least_change_taken_as_resolved": "17%"}}}, "atoms_in_the_cell": {"Al": 16, "Mg": 9, "O": 62, "P": 2, "Si": 12}, "density_g_per_cm3": 2.854, "youngs_modulus_gpa": 119.562, "mean_coordination": 4.41, "mean_bond_length_angstrom": 1.799, "formation_energy_ev_per_atom": -3.047, "static_dielectric_constant": 6.501, "refractive_index": 1.605, "tauc_gap_ev": 5.741, "bulk_modulus_gpa": 93.666, "shear_modulus_gpa": 46.44, "electronic_dielectric_constant": 2.541, "hse06_gap_between_levels_at_gamma_ev": 5.741, "failures": [], "structure_from_the_learned_potential": {"cubic_cell_side_angstrom": 10.606, "positions_angstrom": {"Al": [[8.142, 4.553, 4.748], [1.873, 9.92, 6.053], [4.491, 8.49, 5.596], [5.778, 10.308, 10.576], [5.223, 5.187, 9.003], [5.217, 9.552, 2.573], [7.802, 4.19, 7.49], [7.683, 2.452, 10.17], [4.035, 3.64, 3.748], [3.733, 9.884, 8.463], [7.561, 7.898, 5.427], [9.943, 7.898, 1.032], [5.459, 3.134, 5.936], [0.876, 7.65, 3.87], [0.862, 9.657, 9.024], [9.405, 1.36, 1.502]], "Mg": [[0.082, 4.669, 1.092], [9.368, 9.947, 6.675], [10.24, 2.264, 8.248], [2.961, 7.194, 10.162], [8.274, 5.792, 10.02], [0.724, 10.224, 2.833], [2.623, 3.923, 10.389], [6.343, 1.996, 3.081], [6.849, 8.486, 8.245]], "O": [[8.917, 5.292, 2.401], [0.454, 4.004, 7.906], [2.748, 1.87, 0.467], [7.176, 7.429, 9.97], [0.734, 3.145, 10.334], [10.012, 6.362, 0.178], [7.847, 4.108, 0.368], [9.816, 1.325, 6.486], [5.08, 2.309, 4.507], [3.988, 5.218, 2.89], [4.398, 3.634, 9.506], [3.036, 7.135, 1.489], [6.921, 5.158, 8.628], [1.761, 6.206, 3.45], [6.629, 10.503, 3.06], [8.524, 7.907, 2.119], [0.619, 9.547, 7.289], [3.604, 7.021, 5.447], [0.515, 0.821, 1.214], [6.542, 6.311, 1.732], [5.503, 2.505, 7.507], [5.292, 9.443, 9.103], [9.267, 10.506, 2.523], [8.358, 9.366, 4.831], [0.514, 8.334, 2.245], [4.449, 5.901, 7.661], [7.275, 3.796, 3.296], [4.334, 4.448, 5.478], [7.642, 2.043, 1.513], [10.379, 6.955, 5.058], [8.278, 1.315, 4.375], [7.603, 6.477, 4.283], [0.933, 0.825, 9.214], [2.056, 5.557, 9.192], [3.467, 9.421, 6.771], [9.762, 3.066, 1.925], [1.317, 9.214, 4.554], [9.077, 1.176, 10.237], [8.292, 9.981, 8.332], [6.069, 1.55, 9.907], [8.856, 5.31, 6.498], [2.448, 8.98, 9.387], [0.272, 6.508, 7.723], [9.573, 3.533, 4.84], [2.37, 3.184, 4.048], [10.036, 9.221, 10.192], [0.335, 1.394, 4.067], [6.116, 8.271, 6.314], [2.136, 5.243, 6.665], [2.601, 0.829, 2.962], [4.836, 6.372, 10.28], [4.501, 2.682, 2.184], [7.464, 9.988, 0.244], [7.028, 3.866, 5.949], [2.282, 0.977, 5.685], [2.03, 4.869, 1.377], [5.476, 8.621, 1.083], [4.518, 9.082, 4.001], [3.745, 1.005, 8.786], [8.684, 7.812, 6.842], [4.595, 0.202, 1.358], [8.39, 2.956, 8.564]], "P": [[2.746, 5.901, 2.319], [1.236, 5.265, 7.916]], "Si": [[9.677, 1.967, 5.006], [3.678, 5.697, 6.283], [8.121, 10.453, 3.649], [1.961, 1.686, 4.299], [8.234, 3.712, 1.954], [4.863, 2.14, 8.906], [6.011, 7.215, 0.473], [9.784, 6.642, 6.49], [3.594, 1.437, 1.793], [8.683, 10.201, 9.867], [7.89, 6.544, 2.622], [1.179, 1.631, 0.006]]}}, "structure_relaxed_by_dft": {"cubic_cell_side_angstrom": 10.59, "positions_angstrom": {"Al": [[8.123, 4.559, 4.739], [1.863, 9.91, 6.049], [4.476, 8.477, 5.599], [5.775, 10.285, 10.566], [5.215, 5.177, 8.987], [5.197, 9.531, 2.567], [7.791, 4.176, 7.475], [7.676, 2.452, 10.154], [4.036, 3.64, 3.738], [3.729, 9.859, 8.456], [7.54, 7.888, 5.424], [9.925, 7.895, 1.027], [5.452, 3.115, 5.925], [0.875, 7.643, 3.86], [0.855, 9.636, 9.016], [9.396, 1.356, 1.503]], "Mg": [[0.091, 4.665, 1.102], [9.346, 9.931, 6.667], [10.226, 2.254, 8.223], [2.949, 7.182, 10.157], [8.28, 5.786, 9.984], [0.724, 10.209, 2.826], [2.622, 3.921, 10.366], [6.342, 1.997, 3.072], [6.842, 8.473, 8.23]], "O": [[8.914, 5.287, 2.411], [0.443, 3.999, 7.895], [2.747, 1.871, 0.461], [7.175, 7.413, 9.952], [0.734, 3.149, 10.323], [10.0, 6.354, 0.184], [7.862, 4.108, 0.36], [9.797, 1.32, 6.467], [5.075, 2.296, 4.492], [3.988, 5.225, 2.901], [4.391, 3.623, 9.481], [3.045, 7.133, 1.5], [6.911, 5.134, 8.618], [1.749, 6.193, 3.439], [6.609, 10.486, 3.042], [8.506, 7.903, 2.114], [0.612, 9.532, 7.282], [3.586, 7.01, 5.432], [0.519, 0.817, 1.212], [6.533, 6.29, 1.728], [5.51, 2.477, 7.492], [5.29, 9.42, 9.094], [9.255, 10.486, 2.52], [8.332, 9.353, 4.826], [0.513, 8.323, 2.237], [4.448, 5.892, 7.644], [7.253, 3.802, 3.288], [4.329, 4.431, 5.467], [7.637, 2.049, 1.51], [10.357, 6.949, 5.044], [8.252, 1.32, 4.355], [7.586, 6.468, 4.28], [0.929, 0.822, 9.193], [2.054, 5.544, 9.177], [3.45, 9.402, 6.766], [9.759, 3.06, 1.936], [1.311, 9.206, 4.548], [9.068, 1.177, 10.227], [8.271, 9.971, 8.322], [6.064, 1.544, 9.902], [8.838, 5.305, 6.499], [2.443, 8.964, 9.383], [0.284, 6.499, 7.704], [9.551, 3.539, 4.83], [2.37, 3.187, 4.033], [10.02, 9.207, 10.178], [0.328, 1.398, 4.052], [6.097, 8.253, 6.315], [2.136, 5.22, 6.66], [2.601, 0.831, 2.96], [4.825, 6.359, 10.262], [4.497, 2.691, 2.172], [7.457, 9.972, 0.261], [7.011, 3.867, 5.938], [2.268, 0.985, 5.686], [2.048, 4.865, 1.372], [5.47, 8.603, 1.084], [4.51, 9.078, 4.007], [3.737, 0.993, 8.776], [8.669, 7.806, 6.837], [4.585, 0.198, 1.35], [8.379, 2.94, 8.544]], "P": [[2.748, 5.897, 2.321], [1.234, 5.251, 7.904]], "Si": [[9.654, 1.971, 4.99], [3.672, 5.684, 6.268], [8.099, 10.434, 3.638], [1.955, 1.691, 4.293], [8.228, 3.711, 1.953], [4.86, 2.126, 8.894], [6.004, 7.198, 0.469], [9.769, 6.635, 6.48], [3.592, 1.438, 1.787], [8.666, 10.188, 9.858], [7.878, 6.536, 2.619], [1.176, 1.63, 0.001]]}}, "run_times": ["melt and quench on the learned potential PET-MAD-S 1.6 (with VASP's single points, to correct its pressure), 6 runs (97 to 102 atoms): 4,831 to 5,048 s each on 4 vCPUs (AMD EPYC).", "r²SCAN+rVV10 relaxation in VASP, 6 runs (97 to 102 atoms): 155 to 343 s each on 16 vCPUs (AMD EPYC, Intel Xeon).", "r²SCAN response to a field in VASP, 4 runs (97 to 102 atoms): 720 to 1,054 s each on 16 vCPUs (AMD EPYC).", "r²SCAN+rVV10 force constants in VASP, 4 runs (97 to 102 atoms): 371 to 606 s each on 16 vCPUs (AMD EPYC, Intel Xeon).", "r²SCAN+rVV10 elastic constants in VASP, 6 runs (97 to 102 atoms): 476 to 952 s each on 16 vCPUs (AMD EPYC, Intel Xeon).", "HSE06 levels in VASP, 4 runs (97 to 102 atoms): 89 to 146 s each on 16 vCPUs (AMD EPYC).", "r²SCAN optical spectrum in VASP, 4 runs (97 to 102 atoms): 361 to 949 s each on 16 vCPUs (AMD EPYC)."]}